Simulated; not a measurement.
{"formula": "AgPH2Se4", "space_group": "P1", "property": "effective masses", "method": {"name": "r²SCAN without spin–orbit coupling or phonons, as the bare bands' conductivity masses, averaged over each edge's carriers at 300 K", "program": "The DFT code and BoltzTraP2 26.3.1", "known_error": "In our tests against HSE06 with spin–orbit coupling, r²SCAN's mean masses were 8% off for the electrons of 12 semiconductors and 13% off for the holes of nine, which were mostly too light."}, "notes": ["A carrier's mass is the harmonic mean over directions.", "The distance to the next band is the least at one k-point, among the states within 0.1 eV of the edge.", "Coordinates of k are in the reciprocal axes of the conventional cell.", "The remaining notes are on the crystal's structure and ground state.", "r²SCAN puts Cu's and Ag's filled d levels too high, so such a compound's gap is typically 0.6 to 1.1 eV too narrow, and can close."], "values": {"electron_mass_mₑ": 1.3, "electron_masses_by_direction_mₑ": {"at 20° from c": 0.9, "at 12° from [1−10]": 1.1, "at 22° from [110]": 3.2}, "electron_density_of_states_mass_mₑ": 2.2, "effective_density_of_conduction_states_at_300_K_per_cm3": 8.4e+19, "conduction_bottom_at": "near k = (−0.49, 0.37, 0.26)", "distance_to_the_next_conduction_band_eV": 1.03, "hole_mass_mₑ": 1.7, "hole_masses_by_direction_mₑ": {"at 5° from c": 0.84, "at 6° from [1−10]": 2.0, "at 15° from [111]": 8.6}, "hole_density_of_states_mass_mₑ": 2.6, "effective_density_of_valence_states_at_300_K_per_cm3": 1.1e+20, "valence_top_at": "zone-boundary point k = (0.5, 0.5, −0.5)", "distance_to_the_next_valence_band_eV": 0.11}, "structure": {"cell": {"a": 5.949, "b": 6.19, "c": 6.582, "alpha": 116.36, "beta": 116.25, "gamma": 90.34}, "sites": [["Ag", "1a", 0, 0, 0], ["P", "1a", 0.7422, 0.2418, 0.505], ["H", "1a", 0.338, 0.0015, 0.5162], ["H", "1a", 0.6525, 0.53, 0.923], ["Se", "1a", 0.1018, 0.2132, 0.7742], ["Se", "1a", 0.4028, 0.899, 0.3025], ["Se", "1a", 0.6054, 0.5785, 0.7087], ["Se", "1a", 0.7462, 0.2946, 0.2055]], "relaxed_in": "r²SCAN", "starting_structure": "a calculated one from the Alexandria database"}, "ground_state": {"method": "r²SCAN", "program": "dft", "energy_above_hull_meV_per_atom": 27, "magnetic_order": "none"}, "run_times": {"this_property": ["r²SCAN single point with band energies, 5 runs (8 atoms, 60 k-points): from 7 s (bands at 253 k-points) to 27 s (bands at 320 k-points) on 16 vCPUs, summing to 72 s.", "r²SCAN single point with band energies (8 atoms, 60 k-points, bands at 2 k-points): 13 s on 4 vCPUs (Intel Xeon).", "BoltzTraP2, band interpolation and Boltzmann transport (8 atoms, 3 bands, 642 irreducible k-points): 11 s on 4 vCPUs (AMD EPYC).", "Together these used 21 vCPU-minutes."]}}